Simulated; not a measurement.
{"formula": "SrMgGe", "space_group": "Pnma", "property": "refractive index and optical absorption", "method": {"name": "r²SCAN by independent particles, moved to HSE06's gap, without excitons, local fields, phonons or spin–orbit coupling", "program": "dft", "known_error": "In our tests on 54 crystals with direct gaps over 1.2 eV, it missed the refractive index measured below the gap by 3% on average, while Abbe numbers were about a quarter too high, and absorption near the edge was often only half the measured."}, "notes": ["The remaining notes are on the crystal's structure and ground state.", "A real form can lie above another if it is made at high pressure or temperature. DFT can also misrank two forms, as r²SCAN puts rutile above anatase, and hcp Co above bcc."], "caution": "Some of these results are doubtful; see the notes after them.", "values": {"refractive_index_at_long_wavelengths": 4.0, "electronic_permittivity": 16.0, "refractive_index_at_589_nm": 4.5, "refractive_index_at_589_nm_by_polarisation": {"along a": 4.39, "along b": 4.53, "along c": 4.65}, "birefringence_at_long_wavelengths": 0.312, "birefringence_at_589_nm": 0.267, "abbe_number": null, "onset_of_direct_absorption_at_1_per_μm_eV": 0.84, "onset_above_band_gap_eV": 0.45, "onset_of_direct_absorption_at_10_per_μm_eV": 1.5, "direct_absorption_at_589_nm_per_μm": 55, "efficiency_of_an_ideal_solar_cell_0.5_μm_thick_by_direct_absorption_percent": 7.7}, "structure": {"cell": {"a": 7.844, "b": 4.603, "c": 8.565}, "sites": [["Sr", "4c", 0.0151, 0.25, 0.1834], ["Mg", "4c", 0.1413, 0.25, 0.5629], ["Ge", "4c", 0.2804, 0.25, 0.8913]], "relaxed_in": "r²SCAN", "starting_structure": "a calculated one from the Materials Project"}, "ground_state": {"method": "r²SCAN", "program": "dft", "energy_above_hull_meV_per_atom": 11, "magnetic_order": "none"}, "notes_on_the_results": {"notes": ["Every transition is moved up by 0.09 eV, which makes the least direct gap 0.41 eV, as in HSE06. That is also its band gap, to within 0.02 eV.", "The transition across r²SCAN's least direct gap, at Γ, is forbidden or nearly so: its Kane energy 2|p|²/m is under 0.01 eV. The first transition at that point whose mean Kane energy is 1 eV or more lies 0.76 eV higher.", "Direct absorption that is under 1 per μm, but can still matter in a thick piece, begins at the least direct gap of 0.41 eV.", "Some polarisation reaches 1 per μm at 0.51 eV, and at 1.16 eV all of them do, a spread of 0.65 eV. By axis, it is first reached at 1.14 eV along a, 0.51 eV along b and 1.16 eV along c.", "Up to 7 eV, the mean ε₂, smoothed, has a peak of 25 at 2.4 eV.", "Light of 589 nm lies above the direct gap, so the index there is the real part of a complex one, which we haven't tested and which can change fast with the wavelength. The mean index doesn't rise from 656 nm to 486, where it is 5.16 and 3.78, so it has no Abbe number.", "Sunlight (AM1.5G) offers 67.0 mA/cm² above the band gap of 0.40 eV, of which a film 500 nm thick on a mirror, with no reflection at its front, absorbs 56.5. With only the radiative loss of a perfect absorber with that gap, a film's efficiency would be 7.7%.", "Spin–orbit coupling, which is left out, narrows the least direct gap by 0.06 eV, and may move the onsets by as much.", "The onsets share the error of HSE06's gap. In our tests on 27 semiconductors to which it gave under 1 eV, HSE06 missed the measured gap by 0.2 eV on average.", "The remaining notes are on the crystal's structure and ground state.", "The crystal lies 11 meV per atom above another structure of this formula, one built by analogy with a form of BaMgGe, in space group P4/nmm.", "In r²SCAN, a gap as narrow as this crystal's is often half the real one, or less."]}, "run_times": {"this_property": ["HSE06 single point with band energies (12 atoms, 54 k-points, bands at 4 k-points): 2.7 min on 16 vCPUs (Intel Xeon).", "r²SCAN single point with independent-particle optics, 2 runs (12 atoms, 108 k-points): 20 s (1 k-point for the optics, 36 empty bands) and 8.7 min (77 empty bands) on 4 vCPUs (AMD EPYC).", "Together these used 79 vCPU-minutes."]}}